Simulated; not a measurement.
{"formula": "Tl2PbCl8", "space_group": "C2/m", "property": "refractive index and optical absorption", "method": {"name": "r²SCAN+rVV10 by independent particles, moved to HSE06's gap, without excitons, local fields, phonons or spin–orbit coupling", "program": "dft", "known_error": "In our tests on 54 crystals with direct gaps over 1.2 eV, it missed the refractive index measured below the gap by 3% on average, while Abbe numbers were about a quarter too high, and absorption near the edge was often only half the measured."}, "notes": ["Local fields would lower the index and the absorption most for light polarised perpendicular to its chains. If p, d or f levels of Tl and Pb form a band edge, spin–orbit coupling mixes them, which can brighten a weak or forbidden transition, though not one that parity forbids, and can shrink the spread between polarisations.", "The onsets share the error of HSE06's gap. In our tests on 150 semiconductors to which it gave 1 to 4 eV, HSE06 missed the measured gap by 0.3 eV on average, and was up to about 1 eV too narrow in ionic ones.", "Coordinates of k are in the reciprocal axes of the conventional cell.", "The remaining notes are on the crystal's structure and ground state.", "The gap of a halide in r²SCAN+rVV10 is typically 25 to 35% too narrow, by our tests."], "caution": "The crystal's structure or ground state is in some doubt; see the notes after the results.", "values": {"refractive_index_at_long_wavelengths": 2.02, "electronic_permittivity": 4.08, "refractive_index_at_589_nm": 2.12, "refractive_index_at_589_nm_by_polarisation": {"nearly perpendicular to the ab plane": 2.03, "along b": 2.03, "at 3° from a": 2.28}, "birefringence_at_long_wavelengths": 0.218, "birefringence_at_589_nm": 0.249, "abbe_number": 12, "onset_of_direct_absorption_at_1_per_μm_eV": 3.21, "onset_above_band_gap_eV": 0.32, "onset_of_direct_absorption_at_10_per_μm_eV": 3.44, "direct_absorption_at_589_nm_per_μm": 0, "efficiency_of_an_ideal_solar_cell_0.5_μm_thick_by_direct_absorption_percent": 2.4}, "structure": {"cell": {"a": 13.835, "b": 6.982, "c": 6.715, "beta": 105.5}, "sites": [["Tl", "4i", 0.2366, 0, 0.733], ["Pb", "2a", 0, 0, 0], ["Cl", "4i", 0.1774, 0, 0.3374], ["Cl", "4i", 0.4107, 0, 0.7531], ["Cl", "8j", 0.1264, 0.2513, 0.8151]], "relaxed_in": "r²SCAN+rVV10", "starting_structure": "a calculated one from the Alexandria database"}, "ground_state": {"method": "r²SCAN+rVV10", "program": "dft", "energy_above_hull_meV_per_atom": 71, "magnetic_order": "none"}, "notes_on_the_results": {"notes": ["Every transition is moved up by 0.82 eV, which makes the least direct gap 3.21 eV, as in HSE06. The band gap in HSE06 is 2.89 eV, and without phonons nothing is absorbed between the two.", "The transition across r²SCAN+rVV10's least direct gap, at a point near k = (0, 0, 0.2), is weak: its Kane energy 2|p|²/m is 0.66 eV, as a mean over polarisations. The first transition at that point whose mean Kane energy is 1 eV or more lies 0.77 eV higher.", "Some polarisation reaches 1 per μm at 3.21 eV, and at 3.37 eV all of them do, a spread of 0.17 eV. The first polarisation lies along b and the last at 30° from a, 90° apart.", "Up to 10 eV, the mean ε₂, smoothed by 0.1 eV, has peaks of 2.4 at 3.7 eV, 2.8 at 4.4 eV, 5.7 at 6.2 eV and 3.3 at 8.7 eV.", "Sunlight (AM1.5G) offers 2.5 mA/cm² above the band gap of 2.89 eV, of which a film 500 nm thick on a mirror, with no reflection at its front, absorbs 1.0 by direct transitions. With only the radiative loss of a perfect absorber with that gap, a film's efficiency would be 2.4%. With so indirect a gap a real film also absorbs with a phonon's help, as silicon does, and could be far more efficient.", "The remaining notes are on the crystal's structure and ground state.", "The crystal's relaxation moved far from the starting structure.", "Another structure of this formula, one from Alexandria in space group C2/c, lies 7 meV per atom below the crystal."]}, "run_times": {"this_property": ["HSE06 single point with band energies (11 atoms, 48 k-points, bands at 6 k-points): 15 s on 16 vCPUs (AMD EPYC).", "r²SCAN+rVV10 single point with independent-particle optics (11 atoms, 60 k-points, 104 bands, k·p interpolation between the k-points): 73 s on 4 vCPUs (Intel Xeon).", "r²SCAN+rVV10 single point with independent-particle optics (11 atoms, 60 k-points, 1 k-point for the optics, 21 empty bands): 40 s on 4 vCPUs (Intel Xeon).", "Together these used 12 vCPU-minutes."]}}